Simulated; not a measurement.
{"formula": "K2AgSbS4", "space_group": "Pnn2", "property": "point defect", "of": {"defect": "Sr on Ag's site", "site": ["Ag", "2b", 0, 0.5, 0.7968]}, "method": {"name": "r²SCAN+rVV10 supercell at one k-point, searched from several starting structures in PBEsol, corrected for its size, and set against HSE06's band edges", "program": "VASP 6.6.1, with our DFT code for the band edges and the permittivity, and pydefect 0.10.1 for the correction"}, "notes": ["Charges from +1 to −3 were calculated, in a supercell of 64 atoms whose images lie 12.9 Å apart. There, at one mean-value k-point, away from Γ, VASP relaxed 20 defect structures with PBEsol, and then, with r²SCAN+rVV10, the best at each charge that the defect held. A relaxation stops, often at its first step in the second functional, once it is predicted to gain under 4 meV more in the first or 8 meV in the second, and that gain is counted. One that runs out of steps may have up to 50 meV left. The size correction (after Kumagai and Oba) uses a static permittivity of 8.4 to 8.9 by axis. Of two sites it is on the one that is lowest at a charge of +1, by 0.02 eV in PBEsol. Its other charges were started only there, and on another site its levels may differ.", "This Sr has its usual valence at a charge of +1, so at −1 and −2 the last electrons may be trapped on the host's atoms beside it. Only the nearest neighbours are listed, so longer bonds may be left out.", "The remaining notes are on the crystal's structure and ground state.", "r²SCAN+rVV10 puts Cu's and Ag's filled d levels too high, so such a compound's gap is typically 0.6 to 1.1 eV too narrow, and can close."], "caution": "Some of these results are doubtful; see the notes after them.", "values": {"stable_charges": null, "transition_levels": null, "formation_energy_with_fermi_level_at_valence_band_top_eV": null, "formation_energy_with_fermi_level_in_mid_gap_eV": null}, "structure": {"cell": {"a": 10.212, "b": 10.494, "c": 7.852}, "sites": [["K", "2a", 0, 0, 0], ["K", "2b", 0, 0.5, 0.3376], ["K", "4c", 0.2548, 0.2291, 0.4994], ["Ag", "2a", 0, 0, 0.5125], ["Ag", "2b", 0, 0.5, 0.7968], ["Sb", "4c", 0.2281, 0.7742, 0.5001], ["S", "4c", 0.0449, 0.7974, 0.3196], ["S", "4c", 0.075, 0.2783, 0.8438], ["S", "4c", 0.2145, 0.9486, 0.6881], ["S", "4c", 0.2182, 0.577, 0.64]], "relaxed_in": "r²SCAN+rVV10", "starting_structure": "a measured one from the Crystallography Open Database"}, "ground_state": {"method": "r²SCAN+rVV10", "program": "our DFT code", "energy_above_hull_meV_per_atom": 2, "magnetic_order": "none"}, "notes_on_the_results": {"notes": ["The band edges are HSE06's, by our DFT code, 2.2 eV apart. Aligned by the mean electrostatic potential, HSE06's valence-band top lies 0.42 eV below r²SCAN+rVV10's, and its conduction-band bottom 0.27 eV above r²SCAN+rVV10's, whose gap is 1.51 eV with the supercell's settings. These values leave out spin–orbit coupling, which hardly changes the ground state's gap. Unless it is said below, a deep level stays put while those edges move, so its depth changes by that edge's shift.", "The defect's levels aren't settled, since at a charge of −3 the whole cell rearranged. Started from the same rearrangement, the perfect supercell gains nothing that matters in PBEsol, so the rearrangement is the defect's own, and reaches too far for this cell.", "The study goes on without counting those runs of the defect, so none of the numbers below is settled. That leaves no calculated state at a charge of −3, though one there may be stable. It may lie far lower, so any formation energy below may be far too high, and any charge beyond those that were calculated is a guess. As the Fermi level rises through the gap, the defect's charge goes from +1 to −1, then −2. (+1/−1) isn't settled: at a charge of 0, the search for a trapped electron found only one that has at most a quarter of its orbital on any one atom, and whose depth this method can't give. Such a carrier can still be a small polaron that one atom shares with its neighbours. By r²SCAN or r²SCAN+rVV10, with the self-interaction taken out, most that we examined had over two thirds of their orbital on seven atoms. Whatever that state's energy, the charges +1 and −1 cross 1.47 eV above the valence-band top and 0.73 eV below the conduction-band bottom, so the donor level is at least that deep. The charge of −1 may not be stable at all, since the state at a charge of 0 may lie lower. (−1/−2) lies 2.05 eV above the valence-band top and 0.15 eV below the conduction-band bottom.", "At a charge of +1, it has 6 S at 2.86 to 3.20 Å, where Ag had 4 S at 2.48 to 2.67 Å, and lies 0.8 Å off the site. At a charge of −1, it has 6 S at 2.85 to 3.35 Å, where Ag had 4 S at 2.48 to 2.67 Å, and lies 1.0 Å off the site, and one Ag atom has moved 1.2 Å towards the defect's site. At a charge of −2, with one unpaired electron and 75% of the atoms' spin on two S and one Sb, it has 6 S at 2.84 to 3.37 Å, where Ag had 4 S at 2.48 to 2.67 Å, and lies 0.8 Å off the site, and one Ag atom has moved 1.6 Å towards the defect's site.", "Formation energy, not settled: 1.40 eV with the Fermi level in mid-gap (0.30 eV at the valence-band top and 0.88 eV at the conduction-band bottom), under the conditions of growth that favour the defect most, with chemical potentials, counted from the elements at 0 K, of −5.02 eV for Sr and −0.15 eV for Ag, in equilibrium with solid AgS₂ (structure by analogy), solid KAg₅S₃ from the Materials Project, solid KSbS₂ from the Materials Project, solid K₃SbS₄ from the Materials Project and solid Sr₆Sb₆S₁₇ from the Materials Project. These energies put the crystal 2 meV per atom above its competing phases of other formulas, which is within the functional's error, so it is taken as level with them, which narrows the chemical potentials' range or fixes them.", "At a charge of −1 and −3 at least one starting structure didn't settle, or rearranged the whole cell, and is left out. That near the conduction-band bottom, and at so high a charge, (−1/−2) may not lie in the gap at all, given the error of the correction for the cell's size.", "These further numbers aren't settled. A state at a charge of 0 isn't counted, since a carrier might trap itself more deeply. A state at a charge of −3 isn't counted, since the whole cell rearranged. If they are counted, then by r²SCAN+rVV10's own states, at +1, 0, −1, −2 and −3, the metastable (+1/0) lies 0.68 eV below the conduction-band bottom, and (−2/−3) lies 0.06 eV below the conduction-band bottom. At a charge of 0 the search for a trapped electron found one that is bound by 1.00 eV, but only 25% of it lies on its leading atom. The distortion that traps the electron costs 0.91 eV, so that its light would peak at 0.29 eV."], "on_the_method": {"known_error": "Twenty donors' levels were 0.15 eV from measured ones on average, but the seven deeper than 0.1 eV were 0.4 off and the worst 1.4; formation energies were 0.5 eV off for Schottky and Frenkel pairs, nearly all in halides, and a like calculation of neutral oxygen vacancies was 0.8 eV off."}}, "run_times": {"this_property": ["Our DFT code, r²SCAN single point (32 atoms, 3×3×3 k-mesh): 34 s on 4 vCPUs (AMD EPYC).", "Our DFT code, r²SCAN single point (32 atoms, 54 k-points): 22 s on 16 vCPUs (AMD EPYC).", "Our DFT code, r²SCAN single point with band energies, 3 runs (32 atoms): from 17 s (36 k-points, bands at 4 k-points) to 43 s (3×3×3 k-mesh, bands at 47 k-points) on 16 vCPUs, summing to 85 s.", "Our DFT code, HSE06 single point with band energies (32 atoms, 12 k-points, bands at 2 k-points): 3.9 min on 32 vCPUs (Intel Xeon).", "Our DFT code, r²SCAN DFPT Γ-point phonons, permittivity and Born charges with their ground state (32 atoms, 24 k-points, further k-points of its own for the field's response): 3.7 min on 16 vCPUs (AMD EPYC).", "pydefect, finite-size charge corrections, 27 runs: 2 s each on 4 vCPUs, summing to 54 s.", "Its runs, timed or not, include those on the perfect crystal, and any on an element, but not those behind its hull of competing phases."]}}